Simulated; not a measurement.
{"series": "ZrI2* + H* → ZrI* + HI*, on the clean faces of conductors", "what_changes": "the face", "about": "These values are gathered from the members' own records, and the series may have further members that aren't given here. A pair of members is compared in the methods that have both. The methods disagree on it if two put it in opposite orders, each by more than any stated margin, and it's otherwise too close to tell if one is within that margin. Signs are counted likewise. A percentage is null where the mean size is within the margin. Agreement between methods doesn't show that they're right.", "quantities": [{"quantity": "the reaction's energy, in eV", "methods_and_checks": ["Plane-wave PAW DFT. rev-vdW-DF2 made the structures and vibrations, from starts that learned potentials proposed, and r²SCAN+rVV10, optB88-vdW and RPBE are single points on those structures. optB88-vdW is close kin to rev-vdW-DF2, so their agreement shows little, and RPBE has no dispersion, so it binds large fragments too weakly. A star marks what is adsorbed. Each fragment is alone in its cell on a clean face, where a film that grows is crowded and rough. Energies are electronic, with no zero-point energy unless they say so. Against 9 binding energies of H, O and small molecules on Ru, Rh and Ir, derived from measurements, the mean absolute error was 0.33 eV (29% of the mean size) in rev-vdW-DF2, 0.49 (43%) in r²SCAN+rVV10, 0.33 (29%) in optB88-vdW and 0.29 (25%) in RPBE. In rev-vdW-DF2, all of them were too strong. RPBE's error is mostly that of NH₃ and two alkanes, which it binds too weakly or not at all. In rev-vdW-DF2, 7 differences between them of over 0.2 eV (0.61 on average) were 25% off, and 100% had the right sign. So rev-vdW-DF2 missed our pass mark (0.2 eV and 25%, with differences under 50% off and 85% right in sign). Trends between faces are barely tested. No measured case had a halogen, a precursor or a large ligand, or was on Mo or a compound. In all 26 whole reactions that were checked against tabulated enthalpies (of metal halides, carbonyls and RuO₄), all four methods put the way from the gaseous precursor to the film too far uphill, by a mean 1.6 to 1.9 eV a molecule (47% to 57% of the mean size). Their spread doesn't show this error, and how it's shared among the steps is unknown."], "members": [{"member": "D0₂₃-ZrAl₃(110)", "rev-vdW-DF2": 1.98, "r²SCAN+rVV10": 2.16, "optB88-vdW": 1.99, "RPBE": 1.77}, {"member": "ZrSi₂(021)", "rev-vdW-DF2": 2.03, "r²SCAN+rVV10": 2.17, "optB88-vdW": 1.99, "RPBE": 1.73}]}, {"quantity": "the barrier, as the rise from the reactants to the highest of them, the top and the products, in eV"}]}